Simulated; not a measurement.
{"formula": "BAs", "space_group": "F-43m", "property": "phonon-limited carrier mobility", "of": {"carriers": "holes"}, "method": {"name": "Iterated Boltzmann equation with all phonons and electron–phonon matrix elements in PBEsol at the structure given, dipoles and quadrupoles included, on bands that our own script fitted to HSE06's, with spin–orbit coupling in the bands but not in the permittivities", "program": "ABINIT 10.8.3, and our DFT code for HSE06's bands", "known_error": "It leaves out defects, dopants and two-phonon scattering, and in our tests on ten mobilities it gave 0.7 to 3.2 times the measured value, and typically 1.7 times."}, "notes": ["The remaining notes are on the crystal's structure and ground state.", "The gap in r²SCAN is typically 20 to 30% too narrow, by our tests."], "structure": {"cell": {"a": 4.784}, "sites": [["B", "4a", 0, 0, 0], ["As", "4c", 0.25, 0.25, 0.25]], "relaxed_in": "r²SCAN", "starting_structure": "a measured one from the Crystallography Open Database"}, "values": {"drift_mobility_300K_cm2_per_V_s": 2400, "weighted_mobility_300K_cm2_per_V_s": 990, "diffusion_coefficient_300K_cm2_per_s": 62, "momentum_relaxation_time_300K_fs": 480, "acoustic_branches_share_of_resistance_to_nearest_5_percent": 50, "conductivity_mass_300K_in_electron_masses": 0.35, "density_of_states_mass_of_all_valleys_300K_in_electron_masses": 0.55, "effective_density_of_states_300K_1e19_per_cm3": 1.0, "modelled_seebeck_coefficient_at_1e18_per_cm3_300K_microvolt_per_K": 360, "modelled_highest_power_factor_300K_microwatt_per_cm_K2": 100, "electronic_permittivity": 8.8, "static_permittivity": 8.9}, "ground_state": {"method": "r²SCAN", "program": "our DFT code", "energy_above_hull_meV_per_atom": 19, "magnetic_order": "none"}, "notes_on_the_results": {"notes": ["The holes lie in one valley at Γ. The band nearest the gap holds 83% of the holes, and the next bands hold the rest.", "The permittivities are PBEsol's, with its gap widened by 0.74 eV, as much as HSE06 widens it between PBEsol's edges. The atoms' motion adds next to nothing to the permittivity, so the optical phonons set up almost no electric field.", "The Seebeck coefficient and the power factor are from a model with these carriers alone, in which the conductivity is a power of the energy, fitted to the Boltzmann equation's solution. The power factor is the highest within the doping that the model covers, at about 10¹⁹ per cm³. The model leaves out scattering by dopants, screening by their carriers, and phonon drag. In our tests on 19 samples of seven crystals, within the doping that it covers, it gave 0.3 to 1.4 times the measured Seebeck coefficients, and typically 0.8 times. It gave 1.2 to 6 times four measured power factors. With a third as many wavevectors the power factor is 10% higher.", "With PBEsol's own bands (conductivity mass 0.36 mₑ) and electronic permittivity (9.9), the mobility would be about the same. With a third as many wavevectors for the carriers, the mobility is 2% higher."]}, "run_times": {"this_property": ["ABINIT, PBEsol search for band valleys with its ground state (2 atoms, bands with spin–orbit coupling): 45 s on 32 vCPUs (AMD EPYC).", "ABINIT, PBEsol DFPT electron–phonon coupling with its ground state and iterative Boltzmann mobilities (2 atoms, 5×5×5 q-mesh, k-meshes up to 82×82×82 near the band edge, bands with spin–orbit coupling): 15 min on 32 vCPUs (Intel Xeon)."]}}